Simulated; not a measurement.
{"film": "amorphous In–Ga–Zn oxide (In:Ga:Zn = 2:2:1)", "defect": "none", "method": "Plane-wave PAW DFT in VASP 6.6.1, with the potentials In_d, Ga_d_GW, Zn, O and H, at 450 eV, in a periodic amorphous cell of about 72 metal atoms, made self-consistent at the one k-point (¼, ¼, ¼). Each run begins with a rough one in PBEsol, which in a charged cell gives a BRMIX warning, as it starts from neutral atoms. Every run is a single point at a structure that r²SCAN relaxed in our DFT code, in a cell that a learned potential had quenched. r²SCAN and LAK are meta-GGAs, and HSE06 is a screened hybrid. A shift is a core electron's binding energy, as XPS sees it, less its element's mean in the perfect cell. An initial-state shift has no hole, and is that of the depth of r²SCAN's 1s level, for the metals too. A shift with the hole comes from the cost in total energy of taking an electron from one atom's O 1s, In 3d, Ga 2p or Zn 2p shell and out of the cell, while the valence electrons relax, without spin, and the atoms and the other core electrons are held. That cost less the 1s level's depth is set against its mean over eight O, or two atoms of that metal, drawn at random from the perfect cell, and the difference is added to the initial-state shift. So a cell's drawn atoms of one element have the same mean shift in every method, and the methods' agreement on the metals is partly by construction. The crystals were relaxed in r²SCAN in VASP, and then run likewise. In, Ga and Zn count as bonded to O within 2.65, 2.35 and 2.5 Å, and to H within 2.45, 2.2 and 2.25, and H to O within 1.3.", "film's_making": "The film is modelled by 8 cubic, periodic and stoichiometric cells of 168 atoms, with no surface and no hydrogen of their own. A learned potential cooled each from a melt, at 10 K/ps from 1,900 to 700 K, at no pressure. r²SCAN relaxed the cells to zero pressure, though a cube keeps a shear stress of about 1 GPa, and aged them: it put a vacancy (neutral, and +2) or a proton at each O, or a hydride beside each metal atom, relaxed, undid that and relaxed again, and kept any form that was over 0.04 eV lower with no O–O or metal–metal bond. A wider search can still find lower ones. A sputtered or ALD film isn't made so, and its structure may differ.", "known_errors": "An initial-state shift can have the wrong sign beside a defect: in our first 450 or so defects, r²SCAN's hole added 0.4 to 1.0 eV at a hydroxyl, and took 0.3 to 1.0 eV from a metal with trapped electrons, 0.2 ± 0.1 from a hydride's metal and 0.1 ± 0.2 from an O beside a vacancy. Beside a charged defect that was alone, with no free carriers, the shifts would be roughly 0.2 eV higher for each positive charge and lower for each negative one, which can be 100% of them, and that isn't added. The few drawn atoms leave the zero of the shifts with a hole unsure by about 0.04 eV, or 8% of a shift of 0.5 eV. In five defects' cells, a cutoff of 600 eV or four k-points moved r²SCAN's shifts by at most 0.01 eV, or 2% of their mean size. Between gases, such shifts were within about 5% of those of PySCF with all electrons, though each metal had only two or three gases. No larger cell was tried, and no second code has repeated a film.", "lab_check": "Against hydroxyls' measured O 1s shifts in eight crystalline hydroxides and oxyhydroxides, r²SCAN's were 14% (0.16 eV) off on average, mostly too small, which passes our bar of 25%. LAK's and HSE06's were 12% off. In amorphous InGaZnO₄, ZnGa₂O₄ and ZnAl₂O₄, seven separations of O 1s from a metal's line, less the same in that metal's own oxide, were 92% (0.23 eV) off in r²SCAN, which misses that bar, though the sources themselves scatter by 0.1 to 0.3 eV. The shifts of metal–metal bonds in GaSe and InSe had the right sign and were 33% too small, but are too few for a test. No shift at a vacancy or a hydride was checked.", "series": "XPS shifts: perfect cells of amorphous In–Ga–Zn oxide (In:Ga:Zn = 2:2:1)", "cell": {"name": "cell 3", "atoms": "In28 Ga28 Zn14 O98", "side_Å": 12.84, "film's_density_g/cm³": 5.88}, "atoms": [{"line": "In 3d of atom 5", "neighbours": "O at 2.11, 2.13, 2.21, 2.22, 2.39 and 2.40 Å; nearest metal Ga at 3.10 Å", "initial-state_shift_in_r²SCAN_eV": 0.25, "shift_with_the_hole_eV": {"r²SCAN": 0.23, "LAK": 0.24, "HSE06": 0.25}}, {"line": "In 3d of atom 6", "neighbours": "O at 2.12, 2.15, 2.19, 2.20, 2.22 and 2.35 Å; nearest metal Zn at 2.92 Å", "initial-state_shift_in_r²SCAN_eV": -0.28, "shift_with_the_hole_eV": {"r²SCAN": -0.26, "LAK": -0.27, "HSE06": -0.28}}, {"line": "Ga 2p of atom 37", "neighbours": "O at 1.82, 1.84, 1.85 and 1.87 Å; nearest metal Ga at 3.16 Å", "initial-state_shift_in_r²SCAN_eV": -0.16, "shift_with_the_hole_eV": {"r²SCAN": -0.16, "LAK": -0.18, "HSE06": -0.16}}, {"line": "Ga 2p of atom 39", "neighbours": "O at 1.88, 1.92, 1.92, 1.96 and 1.98 Å; nearest metal Zn at 3.15 Å", "initial-state_shift_in_r²SCAN_eV": -0.13, "shift_with_the_hole_eV": {"r²SCAN": -0.13, "LAK": -0.11, "HSE06": -0.13}}, {"line": "Zn 2p of atom 62", "neighbours": "O at 1.91, 1.94, 1.99 and 2.02 Å; nearest metal In at 3.08 Å", "initial-state_shift_in_r²SCAN_eV": 0.27, "shift_with_the_hole_eV": {"r²SCAN": 0.21, "LAK": 0.18, "HSE06": 0.22}}, {"line": "Zn 2p of atom 67", "neighbours": "O at 1.96, 2.01, 2.02, 2.15 and 2.23 Å; nearest metal Ga at 2.89 Å", "initial-state_shift_in_r²SCAN_eV": -0.07, "shift_with_the_hole_eV": {"r²SCAN": 0.0, "LAK": 0.03, "HSE06": -0.02}}, {"line": "O 1s of atom 87", "neighbours_(and_how_many_O_each_metal_has)": "Ga at 1.84 Å (4 O), In at 2.20 Å (6 O), In at 2.32 Å (6 O), In at 2.40 Å (5 O)", "initial-state_shift_in_r²SCAN_eV": 0.23, "shift_with_the_hole_eV": {"r²SCAN": 0.15, "LAK": 0.16, "HSE06": 0.18}}, {"line": "O 1s of atom 98", "neighbours_(and_how_many_O_each_metal_has)": "Zn at 1.89 Å (4 O), In at 2.05 Å (6 O), In at 2.12 Å (6 O)", "initial-state_shift_in_r²SCAN_eV": -0.82, "shift_with_the_hole_eV": {"r²SCAN": -0.83, "LAK": -0.85, "HSE06": -0.87}}, {"line": "O 1s of atom 102", "neighbours_(and_how_many_O_each_metal_has)": "Ga at 1.84 Å (4 O), In at 2.17 Å (6 O), In at 2.22 Å (6 O)", "initial-state_shift_in_r²SCAN_eV": -0.23, "shift_with_the_hole_eV": {"r²SCAN": -0.18, "LAK": -0.16, "HSE06": -0.19}}, {"line": "O 1s of atom 104", "neighbours_(and_how_many_O_each_metal_has)": "Ga at 1.87 Å (4 O), Ga at 1.95 Å (5 O), In at 2.16 Å (5 O), Zn at 2.24 Å (6 O)", "initial-state_shift_in_r²SCAN_eV": 0.44, "shift_with_the_hole_eV": {"r²SCAN": 0.58, "LAK": 0.58, "HSE06": 0.62}}, {"line": "O 1s of atom 112", "neighbours_(and_how_many_O_each_metal_has)": "In at 2.02 Å (5 O), In at 2.06 Å (5 O), In at 2.32 Å (6 O)", "initial-state_shift_in_r²SCAN_eV": 0.0, "shift_with_the_hole_eV": {"r²SCAN": -0.15, "LAK": -0.14, "HSE06": -0.12}}, {"line": "O 1s of atom 139", "neighbours_(and_how_many_O_each_metal_has)": "Ga at 1.81 Å (4 O), Zn at 1.91 Å (4 O), In at 2.11 Å (6 O)", "initial-state_shift_in_r²SCAN_eV": -0.3, "shift_with_the_hole_eV": {"r²SCAN": -0.1, "LAK": -0.1, "HSE06": -0.12}}, {"line": "O 1s of atom 143", "neighbours_(and_how_many_O_each_metal_has)": "Zn at 1.95 Å (4 O), In at 2.11 Å (5 O), In at 2.16 Å (6 O), In at 2.24 Å (6 O)", "initial-state_shift_in_r²SCAN_eV": 0.26, "shift_with_the_hole_eV": {"r²SCAN": 0.18, "LAK": 0.16, "HSE06": 0.2}}, {"line": "O 1s of atom 164", "neighbours_(and_how_many_O_each_metal_has)": "Zn at 1.91 Å (4 O), Zn at 1.98 Å (3 O), In at 2.11 Å (6 O)", "initial-state_shift_in_r²SCAN_eV": -0.62, "shift_with_the_hole_eV": {"r²SCAN": -0.69, "LAK": -0.7, "HSE06": -0.74}}], "initial-state_shifts_of_all_its_atoms_in_r²SCAN_eV": {"In": {"atoms": 28, "standard_deviation": 0.28, "least": -0.56, "most": 0.54, "mean_by_neighbours,_where_three_or_more_have_them": {"the 6 with 5 O": 0.18, "the 21 with 6 O": -0.05}}, "Ga": {"atoms": 28, "standard_deviation": 0.18, "least": -0.24, "most": 0.49, "mean_by_neighbours,_where_three_or_more_have_them": {"the 18 with 4 O": -0.04, "the 10 with 5 O": 0.07}}, "Zn": {"atoms": 14, "standard_deviation": 0.27, "least": -0.46, "most": 0.63, "mean_by_neighbours,_where_three_or_more_have_them": {"the 8 with 4 O": -0.08, "the 3 with 5 O": -0.05}}, "O": {"atoms": 98, "standard_deviation": 0.33, "least": -0.82, "most": 0.97, "mean_by_neighbours,_where_three_or_more_have_them": {"the 3 with Ga2Zn": -0.08, "the 15 with In2Ga": -0.14, "the 4 with In2Ga2": 0.45, "the 11 with In2GaZn": -0.08, "the 4 with In2Zn": -0.48, "the 8 with In3Ga": 0.13, "the 5 with In3Zn": 0.06, "the 14 with InGa2": 0.05, "the 9 with InGa2Zn": 0.24, "the 12 with InGaZn": -0.13}}}, "mean_binding_energy_of_O_1s_less_a_metal_line's,_less_the_same_in_its_crystalline_oxide_eV": {"In 3d, against In₂O₃": {"r²SCAN": 0.02, "LAK": -0.01, "HSE06": 0.01}, "Ga 2p, against β-Ga₂O₃": {"r²SCAN": -0.42, "LAK": -0.4, "HSE06": -0.42}, "Zn 2p, against ZnO": {"r²SCAN": -0.43, "LAK": -0.42, "HSE06": -0.38}}, "mean_seconds_for_one_hole_on_16_vCPUs,_with_the_last_two_starting_from_r²SCAN's_orbitals": {"the start in PBEsol": 206, "r²SCAN": 375, "LAK": 438, "HSE06": 2528}, "run_times": ["r²SCAN ground state, with core levels and field gradients, in VASP (168 atoms): 775 s on 16 vCPUs (AMD EPYC).", "single points with a core hole in r²SCAN, then LAK, then HSE06, in VASP, 14 runs (168 atoms): 2,413 to 4,997 s each on 16 vCPUs (AMD EPYC, Intel Xeon).", "LAK ground state, with core levels and field gradients, in VASP (168 atoms): 565 s on 16 vCPUs (Intel Xeon).", "HSE06 ground state, with core levels and field gradients, in VASP (168 atoms): 4,749 s on 16 vCPUs (AMD EPYC)."]}